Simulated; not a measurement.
{"formula": "CeTe3", "space_group": "Cmcm", "property": "relaxed structure and ground state", "method": {"name": "MS2", "program": "VASP 6.6.1", "in_general": "The crystal is relaxed with density functional theory in VASP, a plane-wave PAW code, using MS2, a meta-GGA functional, with spin. DFT starts from a learned potential's guess (PET-MAD or PET-OMat) where that lies near the starting structure, and from the starting structure too where the guess goes far. A few collinear magnetic orders are tried wherever a moment survives, and the relaxation keeps the starting symmetry unless such an order lowers it. All this is at 0 K, for perfectly ordered crystals, without zero-point energy, spin–orbit coupling, a Hubbard U or long-range dispersion forces. VASP gives the energies, forces and stresses, and our own optimiser moves the atoms and the cell, with the stress corrected for the finite cutoff. In our tests, runs on one structure settled in states up to 0.17 eV per atom apart, and volumes were up to 8% too small.", "caveats": ["The ground state's runs didn't search the filling of the open d or f shell, so a state of lower energy, perhaps with a gap, may have been missed.", "In our tests on magnetic metals, MS2's runs in VASP on one structure settled in states up to 0.17 eV per atom apart."]}, "notes": ["Ce's 4f electrons are in the valence. Functionals often place such levels poorly, and we haven't tested MS2 on them."], "caution": "Some of these results are doubtful; see the notes after them.", "values": {"volume_Å3_per_atom": 31.17, "density_g_per_cm3": 6.96, "formation_energy_eV_per_atom": -1.098, "band_gap_eV": 0.0, "magnetic_order": "antiferromagnetic", "net_spin_moment_μB_per_formula_unit": 0.0, "largest_atomic_spin_moment_μB": 0.96}, "structure": {"cell": {"a": 4.35, "b": 26.206, "c": 4.375}, "sites": [["Ce", "4c", 0, 0.1695, 0.25], ["Te", "4c", 0, 0.295, 0.25], ["Te", "4c", 0, 0.5736, 0.25], ["Te", "4c", 0, 0.9264, 0.25]], "relaxed_in": "MS2", "starting_structure": "a calculated one from the Materials Project", "before_relaxation": {"space_group": "Cmcm", "cell": {"a": 4.391, "b": 26.255, "c": 4.393}, "sites": [["Ce", "4c", 0, 0.1689, 0.25], ["Te", "4c", 0, 0.2951, 0.25], ["Te", "4c", 0, 0.5741, 0.25], ["Te", "4c", 0, 0.9261, 0.25]]}}, "notes_on_the_results": {"notes": ["Relaxed CeTe₃: space group Cmcm, 8 atoms in the primitive cell, 31.17 Å³ per atom, 6.96 g/cm³", "Neighbours: Ce has 9 Te at 3.22 to 3.33 Å. Te1 has 5 Ce (4 at 3.22 and 1 at 3.29 Å). Te2 has 4 Te at 3.08 Å and 2 Ce at 3.32 Å. Te3 has 4 Te at 3.08 Å and 2 Ce at 3.33 Å.", "The strongest bonds, judged by their lengths, form layers, and the shortest contact between those is Te–Te at 4.43 Å.", "Formation energy: −1.098 eV per atom, from fcc Ce (space group Fm-3m) and trigonal Te (space group P3_121).", "Magnetism: undecided, since the lowest states are too close to rank with confidence. One has a net moment of 0.9 μB per formula unit, and the results here are for another, which is antiferromagnetic, with no net moment. Spins are parallel out to 4.38 Å, and opposed in all of the Ce–Ce pairs at 5.23 Å and in none at 6.17 Å. The spins form alternating (010) layers, 4.2 to 8.9 Å apart. The pairs that Te bridges at over 140° are Ce–Te–Ce at 6.17 Å (146°), all parallel. The moments within atomic spheres, whose radii are about 0.4 of each atom's shortest bond and so grow with it, are Ce ±0.96 μB.", "This is the lowest state found from ten collinear starts. On the structure to which parallel spins first relaxed, rougher runs with fewer k-points give the states these energies in meV per Ce, by the share of Ce–Ce pairs that are opposed: none at 4.30 Å, half at 4.41 Å, 1/4 at 5.23 Å, half at 6.16 Å and half at 9.25 Å, −3.2; none at 4.30 Å, none at 4.41 Å, all at 5.23 Å, none at 6.16 Å and none at 9.25 Å, −1.8; this order (none at 4.30 Å, none at 4.41 Å, all at 5.23 Å, none at 6.16 Å and all at 9.25 Å), −1.5; all at 4.30 Å, all at 4.41 Å, half at 5.23 Å, none at 6.16 Å and half at 9.25 Å, −0.3; parallel, 0; all at 4.30 Å, none at 4.41 Å, half at 5.23 Å, all at 6.16 Å and half at 9.25 Å, +4.2. With each relaxed and with the full k-points, this state lies 0.7 meV per Ce below parallel spins. The order that is lowest in the list has no final run to set against this one, so the pattern of the opposed spins is in doubt. The list leaves out further states, from +0.2 up.", "Band gap (MS2): none, so it is a metal. The density of states at the Fermi level, averaged over about 0.1 eV, is 0.41 per eV per atom."], "on_the_method": {"caveats": ["The order that is lowest in the list has no final run to set against this one, so the pattern of the opposed spins is in doubt."]}}, "run_times": {"this_calculation": ["VASP, MS2 single point, 9 runs (light settings): from 2.9 min (8 atoms, 20 k-points, spin-polarised) to 19 min (16 atoms, 48 k-points, spin-polarised) on 4 vCPUs, summing to 72 min.", "VASP, MS2 single point, 6 runs (spin-polarised, light settings): from 6.1 min (8 atoms, 384 k-points) to 2.7 h (32 atoms, 96 k-points) on 16 vCPUs, summing to 4.0 h.", "The learned potential PET-OMat, finite-difference Hessian to precondition DFT's relaxation, 4 runs: from 13 s to 21 s (both of those: 8 atoms) on 4 vCPUs, summing to 64 s.", "VASP, MS2 relaxation, 4 runs (8 atoms, spin-polarised): from 8.1 min (96 k-points, 5 steps) to 33 min (432 k-points, 5 steps) on 16 vCPUs (AMD EPYC), summing to 91 min.", "VASP, MS2 relaxation, unfinished (32 atoms, 108 k-points, spin-polarised): 5.0 h on 32 vCPUs (Intel Xeon).", "VASP, MS2 single point with band energies (8 atoms, 432 k-points, bands at 114 k-points, spin-polarised): 21 min on 16 vCPUs (AMD EPYC).", "Together these used 258 vCPU-hours."]}}